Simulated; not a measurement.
{"formula": "TlBF4", "space_group": "Pnma", "property": "electronic permittivity and Born charges", "method": {"name": "HSE06 perturbation theory, with the ions held, on the structure from r²SCAN", "program": "dft", "known_error": "In our tests of HSE06 on 19 crystals without moments, the electronic permittivity was typically 2% from the measured one, and at worst 35% too low."}, "notes": ["The indices and the reflectance, at normal incidence, hold well below the gap and above the vibrations, and the polarisability is by Clausius and Mossotti's relation. A single permittivity is a mean over directions, and the single index and the reflectance follow from the mean electronic permittivity. The principal indices are listed lowest first, and the birefringence is their spread.", "Tensors have x along a and y in the plane of a and b, and a Born tensor is that of the atom at its site's listed position, with a row for each direction of the field. An element's sites are numbered in the structure's order.", "The structure's stability wasn't tested in HSE06.", "The values leave out spin–orbit coupling.", "The remaining notes are on the crystal's structure and ground state.", "Without spin–orbit coupling, the gap in r²SCAN of a halide of Tl or Pb is typically about 10% too narrow.", "With spin–orbit coupling a gap in r²SCAN is usually too narrow, so it needn't be nearer the real one than the gap without."], "values": {"electronic_permittivity": 2.24, "refractive_index": 1.5, "principal_refractive_indices": [1.495, 1.496, 1.499], "birefringence": 0.004, "reflectance_below_the_gap": 0.04, "electronic_polarisability_Å3_per_formula_unit": 6.44, "electronic_permittivity_tensor": [[2.25, 0, 0], [0, 2.24, 0], [0, 0, 2.23]], "born_charges_e": [{"site": "Tl", "mean": 1.62, "tensor": [[1.72, 0, 0.03], [0, 1.53, 0], [0.03, 0, 1.61]]}, {"site": "B", "mean": 2.44, "tensor": [[2.42, 0, 0.04], [0, 2.51, 0], [-0.05, 0, 2.4]]}, {"site": "F1", "mean": -1.0, "tensor": [[-1.0, 0, 0.37], [0, -0.83, 0], [0.37, 0, -1.19]]}, {"site": "F2", "mean": -0.96, "tensor": [[-1.33, 0, 0.4], [0, -0.69, 0], [0.37, 0, -0.85]]}, {"site": "F3", "mean": -1.05, "tensor": [[-0.9, 0.02, -0.02], [0, -1.26, 0.24], [0.01, 0.25, -0.98]]}]}, "structure": {"cell": {"a": 9.136, "b": 5.56, "c": 7.265}, "sites": [["Tl", "4c", 0.1839, 0.25, 0.1653], ["B", "4c", 0.0655, 0.25, 0.6914], ["F", "4c", 0.1807, 0.25, 0.5641], ["F", "4c", 0.4305, 0.25, 0.8968], ["F", "8d", 0.0778, 0.0444, 0.8044]], "relaxed_in": "r²SCAN", "starting_structure": "a measured one from the Crystallography Open Database"}, "ground_state": {"method": "r²SCAN", "program": "dft", "energy_above_hull_meV_per_atom": 0, "magnetic_order": "none"}, "run_times": {"this_property": ["HSE06 single point (24 atoms, 8 k-points): 15 s on 16 vCPUs (AMD EPYC).", "HSE06 DFPT permittivity and Born charges with their ground state (24 atoms, 8 k-points, further k-points of its own for the field's response): 68 s on 16 vCPUs (AMD EPYC).", "Together these used 22 vCPU-minutes."]}}